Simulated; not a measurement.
{"formula": "Ba4NTe", "space_group": "C2/c", "property": "electric field gradients and quadrupole couplings", "method": {"name": "r²SCAN+rVV10", "program": "dft", "known_error": "In our tests on 74 crystals, none a known magnet or with a U, 83 quadrupole couplings lay typically 10% from the measured ones, but small ones can be far off, and in four salts with nearly degenerate d orbitals Fe's Mössbauer splittings were mostly 1.6 to 3 times too large."}, "notes": ["Spin–orbit coupling is left out, which can move the gradients at and beside Te. In our tests it moved some heavy elements' by next to nothing, and Bi's in Bi₂Se₃ by over half.", "The gradients are those of the magnetic state, whose order, uneven filling of the orbitals or slight distortion can give a site a gradient or an asymmetry that the structure's symmetry forbids.", "The remaining notes are on the crystal's structure and ground state.", "r²SCAN+rVV10 can give a metal moments that are too large, or that the real one lacks, and can choose the wrong order."], "caution": "Some of these results are doubtful; see the notes after them.", "values": {"sites": null}, "structure": {"cell": {"a": 8.749, "b": 16.354, "c": 8.667, "beta": 117.77}, "sites": [["Ba", "8f", 0.1759, 0.2146, 0.1746], ["Ba", "8f", 0.2178, 0.044, 0.5113], ["N", "4e", 0, 0.1167, 0.25], ["Te", "4e", 0, 0.8725, 0.25]], "relaxed_in": "r²SCAN+rVV10", "starting_structure": "a calculated one from the Alexandria database"}, "ground_state": {"method": "r²SCAN+rVV10", "program": "dft", "energy_above_hull_meV_per_atom": 55, "magnetic_order": "ferromagnetic", "kind_of_order_is_decided_in_this_method": false}, "notes_on_the_results": {"notes": ["The gradients are for atoms at rest. Vzz is the tensor's principal value of largest size, in 10²¹ V/m², and η its asymmetry. C_Q is the size of eQVzz/h, for ¹⁴N, which has spin 1 and Q = +20.44 mb (Stone, IAEA, INDC(NDS)-0833, 2021). A site's number counts its element's sites in the structure's order. None is given as a value, since a gradient at N didn't settle.", "The gradient at N didn't settle, since its Vzz of about −0.67 changes by 0.35 on a coarser mesh of k-points.", "Vzz at other sites: Ba1 −17.4, Ba2 −14.1, Te +2.11. Vzz at Te is unsure, since it changes much with the k-points.", "At another element's site that isn't called unsure, a coarser mesh of k-points may change the gradient by up to a quarter, or by 0.04 × 10²¹ V/m² where it is small.", "The remaining notes are on the crystal's structure and ground state.", "The magnetic order is undecided, since a rougher run with opposed spins, which are slight within the atomic spheres, ended near or below parallel spins and wasn't followed up.", "The ground state's bands, in r²SCAN+rVV10, touch or overlap only slightly, and that functional can close a real gap."]}, "run_times": {"this_property": ["r²SCAN+rVV10 single point with electric field gradients, 2 runs (12 atoms, spin-polarised): 6.3 min (360 k-points) and 7.5 min (192 k-points) on 16 vCPUs (AMD EPYC)."]}}